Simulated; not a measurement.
{"formula": "Li4SmTm3Te8", "space_group": "R-3m", "property": "relaxed structure and formation energy", "method": {"name": "r²SCAN+rVV10", "program": "our DFT code"}, "notes": ["A learned potential took the relaxation's first steps, and DFT finished it. No distortion of lower symmetry was looked for, except any that an order of spins or orbitals brings, so the crystal may be unstable against one.", "The values with spin–orbit coupling rest on a further run, with no atom moved. All the others leave it out. In our tests on six compounds, our DFT code and VASP differed by 0.01 eV per atom on average in the coupling's effect on the formation energy.", "The hull is built from a list of measured and predicted phases of these elements, in the same method. Most of those were relaxed by a learned potential and then loosely by DFT, which in a few left the potential's cell as it was.", "A label such as Li1 counts that element's sites, in the structure's order.", "The formation energy is relative to bcc Li, rhombohedral Sm, hcp Tm (taken without spin, though weak 5d moments would lower that metal by about 25 meV per atom in r²SCAN with 4f frozen) and trigonal Te.", "Our list of phases has no other structure of this formula, so none was compared.", "Sm and Tm are calculated as trivalent, with their 4f electrons held in the core, so those moments and levels are left out. Their PAW files are pslibrary's, regenerated with an added f projector that was set by agreement with VASP.", "Holding 4f in the core leaves false steps in formation energy from one lanthanide to the next. The energy above the hull mostly cancels these steps. A frozen 4f shell overstates the lanthanides' contraction. In our r²SCAN tests against measured cells, insulators' volumes were typically 2% too large with Pr or Nd and 1 to 2% too small with Dy to Tm, against 0.5% too large with Y, La or Lu. Sm's empty 4f level may really lie below the conduction band, and narrow the gap. Tm's empty 4f level may really lie below the conduction band, and narrow the gap.", "The gap in r²SCAN+rVV10 is typically 20 to 30% too narrow, by our tests.", "With spin–orbit coupling a gap in r²SCAN+rVV10 is usually too narrow, so it needn't be nearer the real one than the gap without.", "Its values with spin–orbit coupling are our DFT code's without it, plus the changes that VASP finds in r²SCAN, since our DFT code can't add it with our PAW files that hold 4f electrons in the core."], "caution": "Some of these results are doubtful; see the notes after them.", "structure": {"cell": {"a": 8.603, "c": 21.017}, "sites": [["Li", "3a", 0, 0, 0], ["Li", "9e", 0.5, 0, 0], ["Sm", "3b", 0, 0, 0.5], ["Tm", "9d", 0.5, 0, 0.5], ["Te", "6c", 0, 0, 0.2502], ["Te", "18h", 0.1632, 0.8368, 0.0818]], "relaxed_in": "r²SCAN+rVV10", "before_relaxation": {"source": "a calculated one from the Alexandria database", "space_group": "R-3m", "cell": {"a": 8.663, "c": 21.156}, "sites": [["Li", "3a", 0, 0, 0], ["Li", "9e", 0.5, 0, 0], ["Sm", "3b", 0, 0, 0.5], ["Tm", "9d", 0.5, 0, 0.5], ["Te", "6c", 0, 0, 0.2505], ["Te", "18h", 0.1633, 0.8367, 0.0816]]}}, "values": {"formation_energy_eV_per_atom": -1.508, "energy_above_hull_meV_per_atom": 6, "band_gap_eV": 1.25, "density_g_per_cm3": 6.31, "volume_Å3_per_atom": 28.07, "magnetic_order_without_4f_moments": "none", "formation_energy_with_spin_orbit_eV_per_atom": -1.494, "band_gap_with_spin_orbit_eV": 0.95, "dimensions_of_bonding": 3, "is_polar": false, "nearest_neighbours_Å": {"Li–Te": 2.98, "Tm–Te": 3.04, "Sm–Te": 3.1}, "neighbours": {"Li1": "6 Te at 2.98 Å [LiTe₆ octahedron]", "Li2": "6 Te at 3.04 Å [LiTe₆ octahedron]", "Sm": "6 Te at 3.10 Å [SmTe₆ octahedron]", "Tm": "6 Te at 3.04 Å [TmTe₆ octahedron]", "Te1": "3 Li at 3.04 Å and 3 Tm at 3.04 Å", "Te2": "3 Li (1 at 2.98 and 2 at 3.04 Å), 2 Tm at 3.04 Å and 1 Sm at 3.10 Å"}, "lowest_mixture_of_other_formulas": [{"formula": "LiTmTe2", "space_group": "P-3m1", "share_of_atoms": 0.75, "formation_energy_eV_per_atom": -1.508, "structure_is_from": "Alexandria"}, {"formula": "LiSmTe2", "space_group": "R-3m", "share_of_atoms": 0.25, "formation_energy_eV_per_atom": -1.532, "structure_is_by_analogy": true}], "energy_above_that_mixture_meV_per_atom": 6}, "notes_on_the_results": {"notes": ["Through its 6 Te, Li1 shares edges with 6 Li and 6 Tm, and corners with 6 Sm. Through its 6 Te, Li2 shares edges with 6 Li, 2 Sm and 4 Tm, and corners with 6 Tm. Through its 6 Te, Sm shares edges with 6 Li and 6 Tm, and corners with 6 Li. Through its 6 Te, Tm shares edges with 6 Li, 2 Sm and 4 Tm, and corners with 6 Li.", "No moments survive from a start with parallel spins.", "Whether the band gap is direct is left open, since the calculated cell is nearly 4 copies of a smaller one, whose bands it folds together.", "In VASP's r²SCAN, the gap with spin–orbit coupling is 0.98 eV, against 1.28 eV without it. Its band edges weren't searched for again with spin–orbit coupling, so its gap with that may be too wide."], "on_the_method": {"known_error": "On compounds with a large volume per atom in our tests, it missed measured formation enthalpies by 0.06 eV per atom and volumes by 1.7% on average. Its competing phases and elements may have used any of our builds. Put on one zero, their energies agreed within 0.13 meV per atom in nine of ten, but about one magnetic run in fifty ended in another state."}}, "run_times": {"relaxation_and_ground_state": ["The learned potential PET-OMat, first guess at the structure, which DFT may not use (16 atoms): 8 s on 4 vCPUs (Intel Xeon).", "Our DFT code, r²SCAN+rVV10 single point, 2 runs (16 atoms): 26 s (3×3×3 k-mesh, spin-polarised) and 37 s (108 k-points) on 4 vCPUs (Intel Xeon).", "Our DFT code, r²SCAN+rVV10 relaxation (16 atoms, 3×3×3 k-mesh, 6 steps): 12 s on 16 vCPUs (Intel Xeon).", "Our DFT code, r²SCAN+rVV10 single point with band energies (16 atoms, 3×3×3 k-mesh, bands at 35 k-points): 19 s on 16 vCPUs (Intel Xeon).", "Our DFT code, r²SCAN+rVV10 single point with band energies (16 atoms, 3×3×3 k-mesh, bands at 3 k-points): 15 s on 4 vCPUs (Intel Xeon)."]}}